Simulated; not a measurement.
{"material": "AlN with Zn on 37.5% of the cation sites and Mo on 12.5% of the cation sites, stress-free", "series": ["AlN with 3n Zn on cation sites and n Mo on cation sites, in a cell of 48 formula units, stress-free: the number n changes"], "method": "Plane-wave PAW DFT in our DFT code, with static nuclei, in a neutral periodic cell of 48 formula units, Al24Zn18Mo6N48. Structures were searched with the learned potential PET-MAD, which also proposed the steps, and relaxed on r²SCAN+rVV10's forces at the k-point (¼, ¼, ¼). Values in r²SCAN, PBEsol and LDA are each relaxed again in that functional, on its own lattice, and HSE06's are single points on the r²SCAN+rVV10 structures. Energies, gaps and charges are taken on four k-points that include Γ, after a search for lower electronic states, which also tries spin in the main method, and in the others if the gap is narrow. A gap is between the last filled and the first empty level there, a defect's included. The smooth cutoff is centred at 570 eV, or 510 eV in HSE06. The cell's size and c/a are free, and it keeps its hexagonal shape. The cations are in one fixed quasi-random arrangement. Coordinations are Hoppe's effective ones, with their weighted bond lengths. The dopants' and vacancies' sites aren't searched again in the reversed state, so it can differ in energy. Uniform reversal is a climbing elastic band on which the columns of atoms along c are held in step. The atoms are otherwise free. A barrier is its top over the starting state. That top wasn't tested for a second unstable direction, so a lower way may lie beside it. The polarisation is half the charge that a reversal moves along c, by Berry phases. Those phases, and the images' and the reversed state's energies, are at (¼, ¼, ¼). The steepest slope is the field along c at which the band's own path would run downhill throughout. Nothing is relaxed in a field, so it only estimates the intrinsic coercive field. Real films switch by nuclei and moving walls, at lower fields. The free path holds no atoms, and its barrier depends on the cell's size. It was searched with PET-MAD, on which its way between the saddles rests. The other methods have only the saddle that is highest in the main one.", "known_errors": ["The checks against measurements give mean differences, for r²SCAN+rVV10 unless another method is named. Our marks were set beforehand. A value's is in brackets, and changes between compositions or stresses have to be within 50% of their size, with 80% going the right way.", "The polarisation, against the remanent one of AlScN, AlBN, AlYN, AlGdN, GaScN and ZnMgO films: 7% off on 15 values (mark 10%); the changes are 37% off; 6 of 6 go the right way. This met our marks.", "The steepest slope of a uniform reversal's energy against its polarisation, in stress-free cells, against alloy films' coercive fields: 4.0 times as large on 9 values (mark 50%). This missed our marks. In clamped AlScN it's 6 times. Films switch by nuclei and moving walls.", "That slope's relative changes, against those of coercive fields: the changes are 39% off; 12 of 14 go the right way. This met our marks.", "Barriers have no measured values. Other dopants weren't checked, nor the effects of vacancies.", "VASP's r²SCAN+rVV10 differs by 1% on 6 barriers (of 228 meV per formula unit on average).", "In undoped crystals, on 24 barriers (of 409 meV per formula unit on average), the differences from the RPA are 3% for r²SCAN+rVV10, 4% for r²SCAN, 8% for PBEsol, 4% for LDA and 2% for HSE06.", "The free path is searched twice, the second time harder, and the lower sound one is kept. ", "Our DFT code warns that the Berry phases' mesh is coarse, but 2×2×4 k-points changed 7 polarisations by 0.2% at most.", "Another quasi-random arrangement of the dopants changed 12 uniform barriers by 4% on average, and 19 meV per formula unit at most."], "doubts": ["Some of these results are doubtful; see the notes after them."], "starting_state": {"r²SCAN+rVV10": {"a_A": 3.201, "c_A": 5.101, "c_over_a": 1.593, "mean_u": 0.3864, "least_and_most_buckling_of_a_column_A": [0.13, 0.72], "volume_per_cation_site_A3": 22.64, "by_element": {"Al": {"coordination": 3.9, "bond_A": 1.885, "bader_charge_e": 2.5}, "Zn": {"coordination": 3.6, "bond_A": 2.008, "bader_charge_e": 1.11}, "Mo": {"coordination": 3.8, "bond_A": 1.873, "bader_charge_e": 2.2}, "N": {"coordination": 3.7, "bond_A": 1.918, "bader_charge_e": -1.94}}, "moment_muB": 1.0}, "gap_eV": {"r²SCAN+rVV10": 0.0, "HSE06": 0.0}}, "uniform_reversal": {"by the layered hexagonal structure": {"motion": "Each buckled layer flattens, and buckles the other way.", "barrier_meV_per_formula_unit": {"r²SCAN+rVV10": 149.4, "r²SCAN": 159.3, "HSE06": 153.4}, "no_polarisation": {"r²SCAN+rVV10": "A Berry phase on this route couldn't be calculated.", "r²SCAN": "The gap falls under 0.15 eV on this route.", "PBEsol": "The gap falls under 0.15 eV on this route.", "LDA": "A Berry phase on this route couldn't be calculated."}, "reversed_state's_energy_meV_per_formula_unit": {"r²SCAN+rVV10": 12.4, "r²SCAN": 10.4, "PBEsol": 8.9, "LDA": 10.4}, "r²SCAN+rVV10": {"images": {"energy_meV_per_formula_unit": [0.0, 16.4, 44.9, 81.1, 112.5, 138.4, 149.1, 139.7, 121.5, 83.1, 49.6, 32.7, 33.4, 23.9, 12.4], "largest_force_left_eV_per_A": 1.5}}, "top": {"r²SCAN+rVV10": {"a_A": 3.334, "c_A": 4.484, "c_over_a": 1.345, "mean_u": 0.5064, "least_and_most_buckling_of_a_column_A": [-0.27, 0.01], "volume_per_cation_site_A3": 21.58, "by_element": {"Al": {"coordination": 4.1, "bond_A": 1.921, "bader_charge_e": 2.51}, "Zn": {"coordination": 3.9, "bond_A": 2.023, "bader_charge_e": 1.15}, "Mo": {"coordination": 3.9, "bond_A": 1.916, "bader_charge_e": 2.19}, "N": {"coordination": 3.9, "bond_A": 1.949, "bader_charge_e": -1.96}}, "moment_muB": 2.0}, "gap_eV": {"r²SCAN+rVV10": 0.12, "HSE06": 0.4}}}}, "lowest_free_path_found": {"search": "PET-MAD relaxed 10 paths, towards 1 reversed state. The one that was kept, by its r²SCAN+rVV10 top, began as the route by the layered hexagonal structure, taken by single columns. It has 14 high summits in PET-MAD, of which r²SCAN+rVV10 refined 2.", "barrier_meV_per_formula_unit": {"r²SCAN+rVV10": 80.2, "r²SCAN": 75.5, "LDA": 81.0, "HSE06": 70.5}, "r²SCAN+rVV10": {"barrier_eV_per_cell": 3.85, "barrier_over_the_lowest_uniform_one": 0.54, "columns_at_the_top": {"under a fifth of the way": 6, "on their way": 4, "over four fifths of the way": 14}}, "top": {"r²SCAN+rVV10": {"a_A": 3.213, "c_A": 5.154, "c_over_a": 1.604, "mean_u": 0.5466, "least_and_most_buckling_of_a_column_A": [-0.73, 0.66], "volume_per_cation_site_A3": 23.04, "by_element": {"Al": {"coordination": 3.8, "bond_A": 1.883, "bader_charge_e": 2.5}, "Zn": {"coordination": 3.5, "bond_A": 1.991, "bader_charge_e": 1.12}, "Mo": {"coordination": 3.9, "bond_A": 1.884, "bader_charge_e": 2.21}, "N": {"coordination": 3.6, "bond_A": 1.914, "bader_charge_e": -1.94}}}, "gap_eV": {"r²SCAN+rVV10": 0.17, "HSE06": 0.7}}}, "changes": {"from": "AlN, stress-free", "the barrier to uniform reversal by the layered hexagonal structure, in meV per formula unit": {"r²SCAN+rVV10": -76.8, "r²SCAN": -75.5, "HSE06": -70.2, "methods_agree_on_the_sign": "yes among these, but there is no value in PBEsol and LDA"}, "the barrier on the lowest free path found, in meV per formula unit": {"r²SCAN+rVV10": -14.8, "r²SCAN": -15.9, "LDA": -15.0, "HSE06": -21.5, "methods_agree_on_the_sign": "yes among these, but there is no value in PBEsol"}}, "r²SCAN+rVV10_structure_at_the_top_by_the_layered_hexagonal_structure": {"cell_A": [[10.001, 0.0, 0.0], [0.0, 11.548, 0.0], [0.0, 0.0, 8.968]], "fractional_positions": {"Al": "0.0053 0.0054 0.0024; 0.1585 0.2482 0.9633; 0.0007 0.0028 0.4436; 0.1614 0.2426 0.4826; 0.9893 0.1655 0.7227; 0.1582 0.4148 0.7031; 0.9950 0.6715 0.1926; 0.9890 0.5025 0.4871; 0.9902 0.6617 0.7486; 0.3349 0.1684 0.2181; 0.5022 0.4118 0.2183; 0.5024 0.2489 0.4540; 0.5044 0.9201 0.2511; 0.5113 0.9162 0.6876; 0.8366 0.2517 0.9864; 0.6771 0.0039 0.4670; 0.8340 0.2530 0.4566; 0.6780 0.1634 0.7084; 0.8323 0.4101 0.7229; 0.6734 0.5011 0.0027; 0.8354 0.9108 0.2370; 0.6705 0.4994 0.4419; 0.8319 0.7432 0.4688; 0.6650 0.6693 0.7183", "Zn": "0.9988 0.1666 0.2228; 0.9912 0.4941 0.9570; 0.1610 0.7591 0.9829; 0.1801 0.9161 0.2249; 0.1560 0.7442 0.4488; 0.3381 0.0010 0.9928; 0.5062 0.2440 0.9994; 0.3355 0.0055 0.4542; 0.5096 0.7534 0.9701; 0.3317 0.6789 0.2133; 0.3455 0.5043 0.4726; 0.5067 0.7415 0.4577; 0.3321 0.6952 0.6813; 0.6686 0.1659 0.2362; 0.8393 0.4201 0.2173; 0.8240 0.7517 0.9709; 0.6637 0.6758 0.2171; 0.8286 0.9066 0.7027", "Mo": "0.1669 0.4172 0.2423; 0.1487 0.9155 0.7193; 0.3397 0.1637 0.7301; 0.5052 0.4155 0.7273; 0.3330 0.4986 0.9572; 0.6732 0.0023 0.9756", "N": "0.9993 0.9961 0.2216; 0.1729 0.2517 0.2269; 0.9974 0.1642 0.4918; 0.1543 0.4079 0.4709; 0.9957 0.9989 0.7272; 0.1638 0.2491 0.7215; 0.9989 0.1664 0.9555; 0.1657 0.4093 0.9764; 0.0137 0.5072 0.2356; 0.1543 0.7499 0.2133; 0.9903 0.6605 0.4742; 0.1631 0.9303 0.4985; 0.0000 0.4965 0.7117; 0.1449 0.7559 0.7260; 0.9947 0.6630 0.9697; 0.1657 0.9324 0.9488; 0.3486 0.0099 0.2237; 0.4917 0.2520 0.2363; 0.3328 0.1820 0.4868; 0.5117 0.4095 0.4822; 0.3421 0.0050 0.7230; 0.5059 0.2432 0.7223; 0.3245 0.1780 0.9632; 0.5067 0.4188 0.9824; 0.3329 0.4858 0.2177; 0.4986 0.7649 0.2013; 0.3301 0.6682 0.4733; 0.5148 0.9228 0.4725; 0.3249 0.4847 0.7314; 0.5053 0.7607 0.7347; 0.3277 0.6498 0.9807; 0.5149 0.9282 0.9663; 0.6708 0.9934 0.2199; 0.8349 0.2527 0.2224; 0.6680 0.1682 0.4848; 0.8286 0.4157 0.4899; 0.6651 0.0037 0.7238; 0.8321 0.2487 0.7237; 0.6763 0.1640 0.9584; 0.8202 0.4106 0.9530; 0.6584 0.4977 0.2234; 0.8383 0.7506 0.2362; 0.6721 0.6543 0.4946; 0.8377 0.9192 0.4591; 0.6577 0.4951 0.7253; 0.8341 0.7396 0.7063; 0.6691 0.6532 0.9433; 0.8379 0.9254 0.9824"}}, "notes_on_the_results": {"doubts": ["The search for electronic states lowered the wurtzite phase by 0.10 eV a cell in r²SCAN+rVV10, 0.08 eV a cell in r²SCAN and 0.17 eV a cell in HSE06. The lower energy is used, but the atoms weren't relaxed again in that state.", "In r²SCAN+rVV10 the wurtzite phase has almost no gap, for which these k-points are few.", "In PBEsol and LDA, the top of the route by the layered hexagonal structure didn't settle, so it has no value there.", "In images of the route by the layered hexagonal structure, our DFT code warned of changed_order, no_initial_moments and unconfirmed_state.", "The search for electronic states lowered the top of the route by the layered hexagonal structure by 0.08 eV a cell in r²SCAN+rVV10, 0.10 eV a cell in r²SCAN and 0.38 eV a cell in HSE06. The lower energy is used, but the atoms weren't relaxed again in that state.", "In the top of the route by the layered hexagonal structure our DFT code warned of unconfirmed_state.", "In r²SCAN+rVV10 the top of the route by the layered hexagonal structure has almost no gap, for which these k-points are few.", "In PBEsol no saddle was found near the free path's top, so it has no value there.", "The search for electronic states lowered the free path's top by 0.29 eV a cell in r²SCAN+rVV10, 0.30 eV a cell in r²SCAN, 0.05 eV a cell in LDA and 0.76 eV a cell in HSE06. The lower energy is used, but the atoms weren't relaxed again in that state."]}, "run_times": ["one route's r²SCAN+rVV10 relaxations and elastic bands in our DFT code, with starts and steps from PET-MAD (96 atoms): 5,002 s on 8 vCPUs (AMD EPYC 9755).", "a search for paths with PET-MAD, and its r²SCAN+rVV10 saddles in our DFT code, 2 runs (96 atoms): 3,618 to 7,572 s each on 16 vCPUs (AMD EPYC 9755, Intel Xeon 6975P-C).", "r²SCAN+rVV10 single points in our DFT code, with a search for lower electronic states and Bader charges (96 atoms): 4,435 s on 8 vCPUs (AMD EPYC 9755).", "the phases, bands and saddle relaxed again in r²SCAN, in our DFT code, with steps from PET-MAD (96 atoms): 3,949 s on 8 vCPUs (AMD EPYC 9755).", "r²SCAN single points in our DFT code, with a search for lower electronic states (96 atoms): 5,250 s on 8 vCPUs (AMD EPYC 9755).", "the phases, bands and saddle relaxed again in PBEsol, in our DFT code, with steps from PET-MAD (96 atoms): 5,051 s on 8 vCPUs (AMD EPYC 9755).", "PBEsol single points in our DFT code, with a search for lower electronic states (96 atoms): 1,544 s on 8 vCPUs (AMD EPYC 9755).", "the phases, bands and saddle relaxed again in LDA, in our DFT code, with steps from PET-MAD (96 atoms): 4,742 s on 8 vCPUs (AMD EPYC 9755).", "LDA single points in our DFT code, with a search for lower electronic states (96 atoms): 1,388 s on 8 vCPUs (AMD EPYC 9755).", "HSE06 single points in our DFT code, with a search for lower electronic states (96 atoms): 302 s on one H100.", "r²SCAN+rVV10 single points in our DFT code, with a search for lower electronic states and Berry phases (96 atoms): 8,854 s on 8 vCPUs (AMD EPYC 9755).", "r²SCAN single points in our DFT code, with a search for lower electronic states and Berry phases (96 atoms): 12,542 s on 8 vCPUs (AMD EPYC 9755).", "PBEsol single points in our DFT code, with a search for lower electronic states and Berry phases (96 atoms): 3,413 s on 8 vCPUs (AMD EPYC 9755).", "LDA single points in our DFT code, with a search for lower electronic states and Berry phases (96 atoms): 3,992 s on 8 vCPUs (AMD EPYC 9755)."]}